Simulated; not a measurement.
{"formula": "Cd2Ge2AsP3", "space_group": "C2", "property": "Raman spectrum", "method": {"name": "harmonic modes at Γ, from force constants, Born charges and Raman tensors by perturbation theory in r²SCAN, with Placzek's formula for a powder's areas at 532 nm and 300 K, off resonance", "program": "The DFT code, with our own scripts for the modes, their symmetries and their areas", "known_error": "In our tests on 40 insulators, half of 110 measured Raman lines were met within 1.4%, and nine in ten within 7%; the line of largest area was the one that is measured strongest in 8 of 10 crystals (whose spectra we took from memory), and no efficiency was set against a measured one."}, "notes": ["Strongest means of largest area. Widths aren't calculated, and a narrow line may stand taller.", "Only a few kinds of bond are examined in naming a mode's motion, so it may also stretch others."], "caution": "Some of these results are doubtful; see the notes after them.", "structure": {"cell": {"a": 12.357, "b": 5.797, "c": 5.834, "beta": 117.71}, "sites": [["Cd", "4c", 0.1293, 0, 0.8706], ["Ge", "4c", 0.1266, 0.4874, 0.3812], ["As", "2a", 0, 0.7151, 0], ["P", "2b", 0, 0.2738, 0.5], ["P", "4c", 0.2495, 0.2395, 0.2846]], "relaxed_in": "r²SCAN", "starting_structure": "a calculated one from the Open Quantum Materials Database"}, "values": {"lines_allowed_by_symmetry": 21, "strongest_line_cm-1": 243, "strongest_line_percent_of_area": 23, "strongest_line_efficiency_1e-9_per_cm_per_sr": 2300, "total_efficiency_1e-9_per_cm_per_sr": 9800, "lines": [{"frequency_cm-1": 59, "symmetry": "B", "area_percent_of_strongest": 8, "kinetic_energy_and_motion": "Cd 72%"}, {"frequency_cm-1": 61, "symmetry": "A", "area_percent_of_strongest": 7, "kinetic_energy_and_motion": "Cd 76%"}, {"frequency_cm-1": 82, "symmetry": "A", "area_percent_of_strongest": 21, "kinetic_energy_and_motion": "Cd 84%"}, {"frequency_cm-1": 84, "symmetry": "B", "area_percent_of_strongest": 34, "kinetic_energy_and_motion": "Cd 47%, Ge 36%"}, {"frequency_cm-1": 110, "symmetry": "B", "area_percent_of_strongest": 33, "kinetic_energy_and_motion": "Ge 44%, Cd 30%, As 17%"}, {"frequency_cm-1": 117, "symmetry": "A", "area_percent_of_strongest": 25, "kinetic_energy_and_motion": "Ge 52%, Cd 32%, P 16%"}, {"frequency_cm-1": 167, "symmetry": "A", "area_percent_of_strongest": 1, "kinetic_energy_and_motion": "Ge 40%, Cd 36%, As 21%"}, {"frequency_cm-1": 175, "symmetry": "B", "area_percent_of_strongest": "<1", "kinetic_energy_and_motion": "Ge 58%, Cd 30%"}, {"frequency_cm-1": 198, "symmetry": "B", "area_percent_of_strongest": 3, "kinetic_energy_and_motion": "As 75%, Cd 22%"}, {"frequency_cm-1": 214, "symmetry": "A", "area_percent_of_strongest": 14, "kinetic_energy_and_motion": "Ge 68%"}, {"frequency_cm-1": 243, "symmetry": "A", "area_percent_of_strongest": 100, "kinetic_energy_and_motion": "Ge 45%, As 43%; stretches Ge–As"}, {"frequency_cm-1": 254, "symmetry": "B", "area_percent_of_strongest": 18, "kinetic_energy_and_motion": "As 57%, Ge 33%; stretches Ge–As"}, {"frequency_cm-1": 277, "symmetry": "A", "area_percent_of_strongest": 10, "kinetic_energy_and_motion": "P 86%"}, {"frequency_cm-1": 285, "symmetry": "B", "area_percent_of_strongest": 9, "kinetic_energy_and_motion": "P 86%"}, {"frequency_cm-1": 292, "symmetry": "B", "area_percent_of_strongest": 4, "kinetic_energy_and_motion": "P 92%"}, {"frequency_cm-1": 322, "symmetry": "A", "area_percent_of_strongest": 65, "kinetic_energy_and_motion": "P 84%"}, {"frequency_cm-1": 339, "symmetry": "B", "area_percent_of_strongest": 5, "kinetic_energy_and_motion": "P 70%, Ge 28%; stretches Ge–P"}, {"frequency_cm-1": 351, "symmetry": "B", "area_percent_of_strongest": 21, "kinetic_energy_and_motion": "P 90%; stretches Ge–P"}, {"frequency_cm-1": 355, "symmetry": "A", "area_percent_of_strongest": 16, "kinetic_energy_and_motion": "P 82%, Ge 16%; stretches Ge–P"}, {"frequency_cm-1": 362, "symmetry": "A", "area_percent_of_strongest": 17, "kinetic_energy_and_motion": "P 78%, Ge 22%; stretches Ge–P"}, {"frequency_cm-1": 375, "symmetry": "B", "area_percent_of_strongest": 13, "kinetic_energy_and_motion": "P 79%, Ge 21%; stretches Ge–P"}], "optical_modes_by_where_symmetry_allows_them": {"Raman and infrared": "10A + 11B"}, "mean_electronic_permittivity": 11.54}, "ground_state": {"method": "r²SCAN", "program": "dft", "energy_above_hull_meV_per_atom": 3, "magnetic_order": "none"}, "notes_on_the_results": {"notes": ["The line at 322 cm⁻¹ is 65% as strong as the strongest, so the calculation's error could make them change places.", "In the vibration at 243 cm⁻¹, with the largest move of an atom taken as 0.1 Å, the first-order changes of length include +0.13 Å for Ge–As (2.43 Å long), −0.05 to −0.01 Å for Cd–P (2.56 to 2.58 Å long) and −0.06 Å for Cd–As (2.64 Å long).", "For the three strongest lines, the sites with at least 15% of the kinetic energy are: Ge (45%) and As (43%) in the A line at 243 cm⁻¹; P2 (49%) and P1 (34%) in the A line at 322 cm⁻¹; Cd (47%) and Ge (36%) in the B line at 84 cm⁻¹. An element's sites are numbered in the structure's order.", "With a least direct gap of only 0.95 eV in r²SCAN, the Raman strengths are rough, and in our test a gap of 1.2 eV gave ZnO the wrong strongest line. They grow fast as a gap narrows, so any error in the gap shows in them, and a laser of 2.33 eV that is near the real gap, or above it, gives other strengths, by resonance.", "Polar modes are given at their transverse frequencies, with only the Raman area that is scattered within about 15 cm⁻¹ of those. Their longitudinal and oblique waves scatter at other frequencies, up to 386 cm⁻¹, and are left out of the lines, the total and the shares.", "A separate calculation of its harmonic spectrum, by frozen waves, found no imaginary mode at its own wavevectors.", "The remaining notes are on the crystal's structure and ground state.", "At its size, the gap in r²SCAN is typically 20 to 40% too narrow, by our tests, and can be under half the real one."]}, "run_times": {"this_property": ["r²SCAN DFPT Γ-point phonons, permittivity and Born charges with their ground state (8 atoms, 128 k-points, further k-points of its own for the field's response): 2.2 min on 16 vCPUs (AMD EPYC).", "r²SCAN DFPT Raman tensors and χ⁽²⁾ with their ground state (8 atoms, 4×4×4 k-mesh, 7×7×7 k-mesh for the density and further k-points of its own for the field's response): 32 min on 16 vCPUs (AMD EPYC).", "Together these used 9.0 vCPU-hours."]}}